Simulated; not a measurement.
{"formula": "PtSeS", "space_group": "P3m1", "property": "spin–orbit splittings at the band edges", "method": {"name": "r²SCAN with spin–orbit coupling", "program": "dft", "known_error": "In our tests on 11 semiconductors with no atom heavier than tellurium, r²SCAN's split-off energies were typically 5% under the measured ones (in Carrier and Wei, arXiv:cond-mat/0403409), while its gaps are usually too narrow, and its spin splittings have had only one test against measurement (Sakano et al., arXiv:1205.3005)."}, "notes": ["The bands, and so the gap, were made self-consistent with spin–orbit coupling, with no atom moved.", "Coordinates of k are in the reciprocal axes of the conventional cell."], "caution": "Some of these results are doubtful; see the notes after them.", "values": {"r²SCAN_gap_without_the_coupling_eV": 0.26, "r²SCAN_gap_with_the_coupling_eV": 0.26, "valence_top_at": "near k = (0.02, 0.01, 0)", "conduction_bottom_at": "K", "valence_spin_splitting_meV": 31, "valence_spin_splitting_coefficient_α_eV_Å": 0.26, "conduction_spin_splitting_meV": 130}, "structure": {"cell": {"a": 3.641, "c": 5.179}, "sites": [["Pt", "1a", 0, 0, 0], ["Se", "1b", "1/3", "2/3", 0.256], ["S", "1c", "2/3", "1/3", 0.7678]], "relaxed_in": "r²SCAN+rVV10", "starting_structure": "a calculated one from the Materials Project"}, "ground_state": {"method": "r²SCAN+rVV10", "program": "dft", "energy_above_hull_meV_per_atom": 11, "magnetic_order": "none"}, "notes_on_the_results": {"notes": ["r²SCAN's gap with the coupling, 0.26 eV, is well under HSE06's with spin–orbit coupling, 0.59, which can make the spin splittings many times too large.", "Without the coupling, neither edge is a threefold level that lies clear of the other bands, so no split-off energy is given.", "Spins at the valence edge: the band's two branches lie 31 meV apart. The edge lies 0.059 Å⁻¹ from Γ, where time reversal makes them meet, and 8.6 meV higher than the band there. Near Γ they part by 2αk, with a linear coefficient α of 0.26 eV Å across [0 0 1] and next to nothing along it. The spins circle round the point at right angles to k, in Rashba's pattern. Their component along any one axis makes up at most 50% of their squared length, with each direction of k weighted by its splitting squared. Rashba's pattern makes up 100% of the spins' squared length, with the same weights.", "Spins at the conduction edge: the band's two branches lie 129 meV apart, with their spins along [0 0 1]. The edge is a valley away from the k-points at which time reversal makes them meet, so it has no linear coefficient.", "The remaining notes are on the crystal's structure and ground state.", "In r²SCAN+rVV10, a gap as narrow as this crystal's is often half the real one, or less."]}, "run_times": {"this_property": ["r²SCAN single point, 2 runs (3 atoms): 6 s (240 k-points) and 9 s (700 k-points) on 4 vCPUs (AMD EPYC).", "r²SCAN single point with band energies, 3 runs (3 atoms, 450 k-points): from 7 s (bands at 31 k-points) to 10 s (bands at 232 k-points) on 4 vCPUs (AMD EPYC), summing to 25 s.", "r²SCAN+SOC single point with band energies (3 atoms, 288 k-points, with a search for the band edges over many further k-points): 23 s on 4 vCPUs (AMD EPYC).", "Together these used 4.2 vCPU-minutes."]}}